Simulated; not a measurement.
{"material": "amorphous B₁O₀.₃₃N₀.₇₈ on GaN", "family": "amorphous insulators on GaN and silicon carbide", "design": {"channel": "GaN", "host": "B", "guest": null, "share": 0.1, "nitrogen": 0.7}, "what": "one periodic stack of amorphous B₁O₀.₃₃N₀.₇₈ and GaN(0001), with two interfaces", "formula": "Ga120B75H18N183O27", "method": "Quenched from the melt with the learned potential PET-MAD, and partly relaxed in r²SCAN with the channel's inner planes held. The barriers use this stack's line-up, HSE06 edges for the channel, and dielectric-dependent PBE0 edges for the vibrating glass. The channel is two mirrored halves, whose backs are capped with hydrogen and face each other across a gap.", "check_against_measurements": {"summary": "Barriers for holes were compared with 18 photoemission values from three groups, mostly of simple oxides on GaN. A change of insulator within one group's values was 0.63 eV off, against 1.03 eV for predicting no change, but among the metal oxides alone it was hardly better than predicting no change. Barriers for electrons failed the same check (1.6 eV off, no better than no change), and oxynitrides, the interface's own dipole and the other properties are unchecked.", "properties": {"barrier for holes": {"bar": "missed, with an error in a change of 0.63 eV, where 0.5 was allowed and predicting no change gives 1.03", "least_change_taken_as_resolved": "0.65 eV"}}, "failed": {"barrier for electrons": "an error in a change of 1.63 eV, against a bar of 0.50 and 1.60 for predicting no change"}}, "known_limit": "Against 12 measured cases on GaN and SiC, ten of this method's conduction edges were within about 0.8 eV, as often high as low. MgO's was about 3 eV too low, and that of an oxide of Al and Ti 1.5 eV too high. So a change in the barrier for electrons between insulators was no better than predicting none.", "caveats": ["By our own rule, a cell is partly crystallised if its cations' strongest Bragg peak is over half a perfect crystal's. Glassy ones have 0.15 to 0.4 of it, and some lie between.", "The hybrid's gaps of these glasses can miss those of real films by about 2 eV either way. Silica's is 9.9 eV against a measured 8.9 (Afanas'ev and Stesmans, 2000), and MgO's barriers on GaN are 2.3 eV for holes and 0.1 for electrons, against a measured 1.2 and 2.8 (Supardan and colleagues, 2019)."], "quench_ps": 13.8, "partly_crystallised": false, "strongest_bragg_peak_of_the_cations": 0.172, "barriers_ev": {"electrons": 3.222, "holes": -0.201}, "r2scan_gap_at_one_k_point_ev": 0.586, "largest_force_left_ev_angstrom": 0.103, "structure_from_learned_potential": {"lattice_angstrom": [[9.567, 5.524, 0.0], [-9.567, 5.524, 0.0], [0.0, 0.0, 47.364]], "sites_fractional": [["Ga", 0.9998, 0.4987, 0.589], ["Ga", 0.1669, 0.833, 0.5861], ["Ga", 0.0103, 0.0177, 0.5987], ["Ga", 0.1662, 0.3227, 0.5894], ["Ga", 0.3429, 0.6619, 0.593], ["Ga", 0.3415, 0.1654, 0.5859], ["Ga", 0.5088, 0.5078, 0.5902], ["Ga", 0.6787, 0.837, 0.5918], ["Ga", 0.5132, 0.9896, 0.5985], ["Ga", 0.6667, 0.3269, 0.5936], ["Ga", 0.8326, 0.6621, 0.5898], ["Ga", 0.8373, 0.1694, 0.5933], ["N", 0.1727, 0.6666, 0.5805], ["N", 0.3436, 0.996, 0.5828], ["N", 0.1737, 0.1587, 0.5772], ["N", 0.3338, 0.4926, 0.5781], ["N", 0.5053, 0.8286, 0.5792], ["N", 0.5062, 0.3341, 0.579], ["N", 0.6742, 0.6717, 0.577], ["N", 0.8465, 0.0081, 0.5798], ["N", 0.6651, 0.1592, 0.58], ["N", 0.8313, 0.4954, 0.578], ["N", 0.0014, 0.8351, 0.579], ["N", 0.0047, 0.3355, 0.5772], ["Ga", 0.1678, 0.665, 0.5368], ["Ga", 0.3368, 0.9997, 0.5367], ["Ga", 0.1651, 0.1644, 0.5363], ["Ga", 0.3332, 0.4991, 0.537], ["Ga", 0.5013, 0.8334, 0.5381], ["Ga", 0.5028, 0.3353, 0.5367], ["Ga", 0.6676, 0.6684, 0.5364], ["Ga", 0.8361, 0.0018, 0.5383], ["Ga", 0.6666, 0.165, 0.5385], ["Ga", 0.8322, 0.4991, 0.5368], ["Ga", 0.9982, 0.8347, 0.5374], ["Ga", 0.9996, 0.3324, 0.5366], ["N", 0.0, 0.5, 0.524], ["N", 0.1667, 0.8333, 0.524], ["N", 0.0, 0.0, 0.524], ["N", 0.1667, 0.3333, 0.524], ["N", 0.3333, 0.6667, 0.524], ["N", 0.3333, 0.1667, 0.524], ["N", 0.5, 0.5, 0.524], ["N", 0.6667, 0.8333, 0.524], ["N", 0.5, 0.0, 0.524], ["N", 0.6667, 0.3333, 0.524], ["N", 0.8333, 0.6667, 0.524], ["N", 0.8333, 0.1667, 0.524], ["Ga", 0.0, 0.5, 0.4827], ["Ga", 0.1667, 0.8333, 0.4827], ["Ga", 0.0, 0.0, 0.4827], ["Ga", 0.1667, 0.3333, 0.4827], ["Ga", 0.3333, 0.6667, 0.4827], ["Ga", 0.3333, 0.1667, 0.4827], ["Ga", 0.5, 0.5, 0.4827], ["Ga", 0.6667, 0.8333, 0.4827], ["Ga", 0.5, 0.0, 0.4827], ["Ga", 0.6667, 0.3333, 0.4827], ["Ga", 0.8333, 0.6667, 0.4827], ["Ga", 0.8333, 0.1667, 0.4827], ["N", 0.1667, 0.6667, 0.4692], ["N", 0.3333, 1.0, 0.4692], ["N", 0.1667, 0.1667, 0.4692], ["N", 0.3333, 0.5, 0.4692], ["N", 0.5, 0.8333, 0.4692], ["N", 0.5, 0.3333, 0.4692], ["N", 0.6667, 0.6667, 0.4692], ["N", 0.8333, 1.0, 0.4692], ["N", 0.6667, 0.1667, 0.4692], ["N", 0.8333, 0.5, 0.4692], ["N", 0.0, 0.8333, 0.4692], ["N", 1.0, 0.3333, 0.4692], ["Ga", 0.1667, 0.6667, 0.4279], ["Ga", 0.3333, 1.0, 0.4279], ["Ga", 0.1667, 0.1667, 0.4279], ["Ga", 0.3333, 0.5, 0.4279], ["Ga", 0.5, 0.8333, 0.4279], ["Ga", 0.5, 0.3333, 0.4279], ["Ga", 0.6667, 0.6667, 0.4279], ["Ga", 0.8333, 1.0, 0.4279], ["Ga", 0.6667, 0.1667, 0.4279], ["Ga", 0.8333, 0.5, 0.4279], ["Ga", 0.0, 0.8333, 0.4279], ["Ga", 1.0, 0.3333, 0.4279], ["N", 0.0, 0.5, 0.4144], ["N", 0.1667, 0.8333, 0.4144], ["N", 0.0, 0.0, 0.4144], ["N", 0.1667, 0.3333, 0.4144], ["N", 0.3333, 0.6667, 0.4144], ["N", 0.3333, 0.1667, 0.4144], ["N", 0.5, 0.5, 0.4144], ["N", 0.6667, 0.8333, 0.4144], ["N", 0.5, 0.0, 0.4144], ["N", 0.6667, 0.3333, 0.4144], ["N", 0.8333, 0.6667, 0.4144], ["N", 0.8333, 0.1667, 0.4144], ["Ga", 0.0, 0.5, 0.373], ["Ga", 0.1667, 0.8333, 0.373], ["Ga", 0.0, 0.0, 0.373], ["Ga", 0.1667, 0.3333, 0.373], ["Ga", 0.3333, 0.6667, 0.373], ["Ga", 0.3333, 0.1667, 0.373], ["Ga", 0.5, 0.5, 0.373], ["Ga", 0.6667, 0.8333, 0.373], ["Ga", 0.5, 0.0, 0.373], ["Ga", 0.6667, 0.3333, 0.373], ["Ga", 0.8333, 0.6667, 0.373], ["Ga", 0.8333, 0.1667, 0.373], ["N", 0.1667, 0.6667, 0.3595], ["N", 0.3333, 1.0, 0.3595], ["N", 0.1667, 0.1667, 0.3595], ["N", 0.3333, 0.5, 0.3595], ["N", 0.5, 0.8333, 0.3595], ["N", 0.5, 0.3333, 0.3595], ["N", 0.6667, 0.6667, 0.3595], ["N", 0.8333, 1.0, 0.3595], ["N", 0.6667, 0.1667, 0.3595], ["N", 0.8333, 0.5, 0.3595], ["N", 0.0, 0.8333, 0.3595], ["N", 1.0, 0.3333, 0.3595], ["H", 0.3333, 1.0, 0.338], ["H", 0.1667, 0.1667, 0.338], ["H", 0.3333, 0.5, 0.338], ["H", 0.5, 0.8333, 0.338], ["H", 0.6667, 0.6667, 0.338], ["H", 0.6667, 0.1667, 0.338], ["H", 0.8333, 0.5, 0.338], ["H", 0.0, 0.8333, 0.338], ["H", 1.0, 0.3333, 0.338], ["Ga", 0.9961, 0.4947, 0.0071], ["Ga", 0.1592, 0.8252, 0.9985], ["Ga", 0.0128, 0.0142, 0.9965], ["Ga", 0.169, 0.3333, 0.9984], ["Ga", 0.3316, 0.6591, 0.0036], ["Ga", 0.3314, 0.1538, 0.0013], ["Ga", 0.5057, 0.4924, 0.001], ["Ga", 0.6598, 0.8282, 0.0], ["Ga", 0.4993, 0.003, 0.0012], ["Ga", 0.6685, 0.3312, 0.0009], ["Ga", 0.8384, 0.6741, 0.9999], ["Ga", 0.8233, 0.1577, 0.9995], ["N", 0.166, 0.6613, 0.0142], ["N", 0.3266, 0.9852, 0.0148], ["N", 0.1731, 0.1728, 0.0142], ["N", 0.3377, 0.4954, 0.0134], ["N", 0.4972, 0.8323, 0.0133], ["N", 0.4982, 0.3249, 0.0139], ["N", 0.6681, 0.6668, 0.014], ["N", 0.8342, 0.9945, 0.011], ["N", 0.6674, 0.1676, 0.0152], ["N", 0.8341, 0.5018, 0.0151], ["N", 0.0029, 0.8428, 0.0123], ["N", 0.9962, 0.3256, 0.0126], ["Ga", 0.1675, 0.6682, 0.056], ["Ga", 0.3323, 0.9978, 0.0553], ["Ga", 0.1673, 0.167, 0.0548], ["Ga", 0.3338, 0.4979, 0.0551], ["Ga", 0.5007, 0.8344, 0.0552], ["Ga", 0.4994, 0.3318, 0.0551], ["Ga", 0.6674, 0.6671, 0.0551], ["Ga", 0.8345, 0.9989, 0.0538], ["Ga", 0.6672, 0.1674, 0.0556], ["Ga", 0.8318, 0.5002, 0.0561], ["Ga", 0.0008, 0.8357, 0.054], ["Ga", 0.9995, 0.3303, 0.0552], ["N", 0.0, 0.5, 0.0683], ["N", 0.1667, 0.8333, 0.0683], ["N", 0.0, 0.0, 0.0683], ["N", 0.1667, 0.3333, 0.0683], ["N", 0.3333, 0.6667, 0.0683], ["N", 0.3333, 0.1667, 0.0683], ["N", 0.5, 0.5, 0.0683], ["N", 0.6667, 0.8333, 0.0683], ["N", 0.5, 0.0, 0.0683], ["N", 0.6667, 0.3333, 0.0683], ["N", 0.8333, 0.6667, 0.0683], ["N", 0.8333, 0.1667, 0.0683], ["Ga", 0.0, 0.5, 0.1097], ["Ga", 0.1667, 0.8333, 0.1097], ["Ga", 0.0, 0.0, 0.1097], ["Ga", 0.1667, 0.3333, 0.1097], ["Ga", 0.3333, 0.6667, 0.1097], ["Ga", 0.3333, 0.1667, 0.1097], ["Ga", 0.5, 0.5, 0.1097], ["Ga", 0.6667, 0.8333, 0.1097], ["Ga", 0.5, 0.0, 0.1097], ["Ga", 0.6667, 0.3333, 0.1097], ["Ga", 0.8333, 0.6667, 0.1097], ["Ga", 0.8333, 0.1667, 0.1097], ["N", 0.1667, 0.6667, 0.1232], ["N", 0.3333, 1.0, 0.1232], ["N", 0.1667, 0.1667, 0.1232], ["N", 0.3333, 0.5, 0.1232], ["N", 0.5, 0.8333, 0.1232], ["N", 0.5, 0.3333, 0.1232], ["N", 0.6667, 0.6667, 0.1232], ["N", 0.8333, 1.0, 0.1232], ["N", 0.6667, 0.1667, 0.1232], ["N", 0.8333, 0.5, 0.1232], ["N", 0.0, 0.8333, 0.1232], ["N", 1.0, 0.3333, 0.1232], ["Ga", 0.1667, 0.6667, 0.1645], ["Ga", 0.3333, 1.0, 0.1645], ["Ga", 0.1667, 0.1667, 0.1645], ["Ga", 0.3333, 0.5, 0.1645], ["Ga", 0.5, 0.8333, 0.1645], ["Ga", 0.5, 0.3333, 0.1645], ["Ga", 0.6667, 0.6667, 0.1645], ["Ga", 0.8333, 1.0, 0.1645], ["Ga", 0.6667, 0.1667, 0.1645], ["Ga", 0.8333, 0.5, 0.1645], ["Ga", 0.0, 0.8333, 0.1645], ["Ga", 1.0, 0.3333, 0.1645], ["N", 0.0, 0.5, 0.178], ["N", 0.1667, 0.8333, 0.178], ["N", 0.0, 0.0, 0.178], ["N", 0.1667, 0.3333, 0.178], ["N", 0.3333, 0.6667, 0.178], ["N", 0.3333, 0.1667, 0.178], ["N", 0.5, 0.5, 0.178], ["N", 0.6667, 0.8333, 0.178], ["N", 0.5, 0.0, 0.178], ["N", 0.6667, 0.3333, 0.178], ["N", 0.8333, 0.6667, 0.178], ["N", 0.8333, 0.1667, 0.178], ["Ga", 0.0, 0.5, 0.2193], ["Ga", 0.1667, 0.8333, 0.2193], ["Ga", 0.0, 0.0, 0.2193], ["Ga", 0.1667, 0.3333, 0.2193], ["Ga", 0.3333, 0.6667, 0.2193], ["Ga", 0.3333, 0.1667, 0.2193], ["Ga", 0.5, 0.5, 0.2193], ["Ga", 0.6667, 0.8333, 0.2193], ["Ga", 0.5, 0.0, 0.2193], ["Ga", 0.6667, 0.3333, 0.2193], ["Ga", 0.8333, 0.6667, 0.2193], ["Ga", 0.8333, 0.1667, 0.2193], ["N", 0.1667, 0.6667, 0.2329], ["N", 0.3333, 1.0, 0.2329], ["N", 0.1667, 0.1667, 0.2329], ["N", 0.3333, 0.5, 0.2329], ["N", 0.5, 0.8333, 0.2329], ["N", 0.5, 0.3333, 0.2329], ["N", 0.6667, 0.6667, 0.2329], ["N", 0.8333, 1.0, 0.2329], ["N", 0.6667, 0.1667, 0.2329], ["N", 0.8333, 0.5, 0.2329], ["N", 0.0, 0.8333, 0.2329], ["N", 1.0, 0.3333, 0.2329], ["H", 0.3333, 1.0, 0.2544], ["H", 0.1667, 0.1667, 0.2544], ["H", 0.3333, 0.5, 0.2544], ["H", 0.5, 0.8333, 0.2544], ["H", 0.6667, 0.6667, 0.2544], ["H", 0.6667, 0.1667, 0.2544], ["H", 0.8333, 0.5, 0.2544], ["H", 0.0, 0.8333, 0.2544], ["H", 1.0, 0.3333, 0.2544], ["B", 0.3537, 0.3292, 0.7528], ["N", 0.6387, 0.9149, 0.6761], ["B", 0.7492, 0.6892, 0.8468], ["O", 0.1488, 0.6699, 0.6552], ["B", 0.0576, 0.5625, 0.8093], ["B", 0.2, 0.4901, 0.946], ["N", 0.2249, 0.3283, 0.7451], ["B", 0.9614, 0.0504, 0.9024], ["B", 0.4652, 0.4255, 0.6417], ["B", 0.0374, 0.8094, 0.7406], ["O", 0.7342, 0.1343, 0.7235], ["N", 0.1779, 0.9295, 0.7465], ["N", 0.2742, 0.2026, 0.9199], ["N", 0.2611, 0.1706, 0.819], ["B", 0.8272, 0.4093, 0.6905], ["B", 0.079, 0.2161, 0.9443], ["B", 0.5106, 0.9101, 0.6657], ["B", 0.1632, 0.3316, 0.8585], ["B", 0.3861, 0.1893, 0.9149], ["N", 0.5047, 0.3311, 0.8044], ["N", 0.8364, 0.6299, 0.961], ["B", 0.6867, 0.0046, 0.8005], ["B", 0.9697, 0.6398, 0.9545], ["B", 0.3771, 0.3075, 0.8164], ["B", 0.4309, 0.7207, 0.9475], ["B", 0.5674, 0.4425, 0.7841], ["B", 0.1289, 0.3916, 0.8156], ["B", 0.0374, 0.3831, 0.7072], ["B", 0.7351, 0.4721, 0.7471], ["N", 0.4713, 0.1408, 0.9193], ["B", 0.4342, 0.0912, 0.9498], ["B", 0.4612, 0.7399, 0.898], ["O", 0.954, 0.4959, 0.6316], ["N", 0.0505, 0.1928, 0.9135], ["N", 0.4705, 0.4632, 0.7657], ["B", 0.8539, 0.1243, 0.7181], ["O", 0.5431, 0.5014, 0.6902], ["B", 0.6014, 0.1596, 0.905], ["O", 0.7748, 0.1121, 0.9622], ["O", 0.0252, 0.9793, 0.8901], ["N", 0.9335, 0.5044, 0.7917], ["O", 0.8444, 0.6732, 0.6306], ["O", 0.2021, 0.9359, 0.8256], ["N", 0.7069, 0.3289, 0.6329], ["B", 0.2126, 0.0706, 0.742], ["B", 0.656, 0.9171, 0.645], ["N", 0.0881, 0.2116, 0.6257], ["B", 0.2266, 0.5277, 0.892], ["B", 0.1939, 0.8176, 0.8141], ["N", 0.1991, 0.9109, 0.6679], ["B", 0.7161, 0.884, 0.6977], ["B", 0.9533, 0.9636, 0.7228], ["B", 0.3888, 0.196, 0.6625], ["N", 0.7057, 0.2978, 0.811], ["B", 0.2437, 0.4598, 0.7369], ["O", 0.3745, 0.4275, 0.8253], ["B", 0.3025, 0.065, 0.8179], ["B", 0.2146, 0.2459, 0.6414], ["N", 0.9897, 0.0435, 0.8114], ["N", 0.6488, 0.0688, 0.9177], ["O", 0.0971, 0.7456, 0.963], ["B", 0.9538, 0.854, 0.8754], ["N", 0.5757, 0.5209, 0.9602], ["B", 0.152, 0.992, 0.6527], ["O", 0.6785, 0.3703, 0.9628], ["N", 0.1151, 0.2775, 0.8304], ["B", 0.2315, 0.7967, 0.6659], ["B", 0.6848, 0.9776, 0.9044], ["O", 0.8643, 0.4759, 0.7443], ["O", 0.4125, 0.7693, 0.9231], ["O", 0.5045, 0.0843, 0.7399], ["B", 0.802, 0.3426, 0.8772], ["O", 0.5607, 0.537, 0.6272], ["N", 0.7842, 0.1231, 0.8187], ["O", 0.9627, 0.5248, 0.9407], ["O", 0.4264, 0.1204, 0.6801], ["N", 0.1485, 0.5082, 0.8059], ["N", 0.6849, 0.7429, 0.7035], ["N", 0.3706, 0.589, 0.7397], ["N", 0.8048, 0.7897, 0.8698], ["B", 0.2182, 0.1238, 0.9486], ["B", 0.8829, 0.9104, 0.7943], ["N", 0.8383, 0.6515, 0.8306], ["B", 0.1014, 0.2166, 0.7318], ["B", 0.654, 0.0793, 0.9487], ["N", 0.1466, 0.3548, 0.9582], ["O", 0.6141, 0.3294, 0.7454], ["B", 0.0289, 0.2951, 0.6357], ["N", 0.1587, 0.5163, 0.9185], ["B", 0.3418, 0.9808, 0.6787], ["B", 0.4293, 0.9603, 0.7963], ["N", 0.128, 0.439, 0.6447], ["N", 0.3552, 0.1981, 0.7469], ["N", 0.705, 0.4111, 0.6833], ["N", 0.6659, 0.2579, 0.8845], ["B", 0.8441, 0.3488, 0.6342], ["N", 0.5236, 0.0505, 0.9626], ["B", 0.6539, 0.4876, 0.7001], ["O", 0.3098, 0.6132, 0.9615], ["N", 0.2462, 0.1422, 0.6523], ["B", 0.6055, 0.0466, 0.7353], ["N", 0.0629, 0.7051, 0.7551], ["N", 0.8654, 0.7845, 0.7865], ["N", 0.3738, 0.8693, 0.6781], ["N", 0.4957, 0.3205, 0.6513], ["N", 0.545, 0.937, 0.7914], ["B", 0.7022, 0.5019, 0.9592], ["N", 0.7223, 0.5111, 0.7823], ["N", 0.0859, 0.1003, 0.9587], ["N", 0.9252, 0.82, 0.7261], ["N", 0.722, 0.5635, 0.7253], ["O", 0.7256, 0.8701, 0.6296], ["B", 0.0133, 0.4917, 0.9175], ["N", 0.8156, 0.9791, 0.9003], ["O", 0.5701, 0.9081, 0.7417], ["N", 0.9371, 0.4413, 0.8919], ["N", 0.4415, 0.0868, 0.8101], ["B", 0.1208, 0.1521, 0.8203], ["O", 0.3686, 0.6124, 0.886], ["B", 0.5502, 0.8473, 0.7678], ["B", 0.4925, 0.5382, 0.8323], ["B", 0.8127, 0.6576, 0.7987], ["O", 0.4292, 0.6331, 0.6892], ["O", 0.2275, 0.2767, 0.8749], ["N", 0.5494, 0.9533, 0.6361], ["B", 0.9294, 0.7985, 0.6361], ["B", 0.7807, 0.7097, 0.7199], ["N", 0.7834, 0.9621, 0.7897], ["B", 0.5517, 0.6286, 0.6945], ["B", 0.9972, 0.4098, 0.8682], ["B", 0.7923, 0.2507, 0.8274], ["B", 0.9792, 0.7064, 0.8408], ["N", 0.5682, 0.7559, 0.9593], ["N", 0.6102, 0.6388, 0.8385], ["B", 0.1855, 0.2295, 0.9018], ["B", 0.8741, 0.0695, 0.8097], ["N", 0.0898, 0.0815, 0.7316], ["N", 0.8438, 0.9912, 0.7119], ["N", 0.1818, 0.4882, 0.7124], ["B", 0.2785, 0.4968, 0.6404], ["B", 0.1947, 0.8295, 0.7649], ["B", 0.9627, 0.5636, 0.7632], ["B", 0.4717, 0.5956, 0.7593], ["N", 0.3172, 0.0974, 0.9626], ["B", 0.6403, 0.3547, 0.6552], ["N", 0.9422, 0.408, 0.691], ["B", 0.7859, 0.4314, 0.7973], ["B", 0.4946, 0.2048, 0.7439], ["N", 0.8841, 0.2471, 0.6311], ["N", 0.0873, 0.6889, 0.8252], ["N", 0.1409, 0.4408, 0.8686], ["N", 0.5976, 0.8386, 0.8891], ["B", 0.0778, 0.5346, 0.647], ["B", 0.7355, 0.8519, 0.8842], ["B", 0.5559, 0.2336, 0.8094], ["N", 0.3206, 0.392, 0.6429], ["N", 0.9946, 0.2456, 0.7202], ["B", 0.5818, 0.6425, 0.9569], ["O", 0.3568, 0.6287, 0.6305], ["O", 0.0225, 0.79, 0.8647], ["N", 0.8761, 0.3393, 0.85], ["B", 0.3326, 0.5909, 0.7104], ["N", 0.2843, 0.846, 0.7887], ["N", 0.0274, 0.9329, 0.6355], ["O", 0.5466, 0.7221, 0.7729]]}, "structure_after_r2scan": {"lattice_angstrom": [[9.567, 5.524, 0.0], [-9.567, 5.524, 0.0], [0.0, 0.0, 47.364]], "sites_fractional": [["Ga", 0.9986, 0.5036, 0.5924], ["Ga", 0.1649, 0.8353, 0.5864], ["Ga", 0.0062, 0.0215, 0.5963], ["Ga", 0.1612, 0.3279, 0.5896], ["Ga", 0.3389, 0.6653, 0.5936], ["Ga", 0.3317, 0.1694, 0.5932], ["Ga", 0.5057, 0.5108, 0.5913], ["Ga", 0.6731, 0.8395, 0.5928], ["Ga", 0.5047, 0.9936, 0.5964], ["Ga", 0.6633, 0.3297, 0.5955], ["Ga", 0.8309, 0.6658, 0.5904], ["Ga", 0.8355, 0.1744, 0.5948], ["N", 0.1692, 0.6686, 0.5801], ["N", 0.3381, 0.0028, 0.5819], ["N", 0.1714, 0.1645, 0.5771], ["N", 0.3315, 0.4965, 0.5783], ["N", 0.5015, 0.8304, 0.5788], ["N", 0.5002, 0.3346, 0.5809], ["N", 0.6726, 0.6755, 0.5773], ["N", 0.8412, 0.0113, 0.5796], ["N", 0.6642, 0.1647, 0.5802], ["N", 0.8295, 0.4985, 0.579], ["N", 0.999, 0.8368, 0.5786], ["N", 0.0009, 0.3407, 0.5776], ["Ga", 0.167, 0.6648, 0.5375], ["Ga", 0.3367, 0.0024, 0.538], ["Ga", 0.1665, 0.1652, 0.5369], ["Ga", 0.333, 0.4995, 0.5375], ["Ga", 0.5006, 0.8331, 0.5382], ["Ga", 0.5009, 0.3337, 0.5385], ["Ga", 0.6676, 0.6688, 0.5369], ["Ga", 0.8353, 0.0024, 0.5385], ["Ga", 0.667, 0.1664, 0.539], ["Ga", 0.8323, 0.4991, 0.5379], ["Ga", 0.9981, 0.8343, 0.5374], ["Ga", 0.9992, 0.3336, 0.5373], ["N", 0.0, 0.5, 0.524], ["N", 0.1667, 0.8333, 0.524], ["N", 0.0, 0.0, 0.524], ["N", 0.1667, 0.3333, 0.524], ["N", 0.3333, 0.6667, 0.524], ["N", 0.3333, 0.1667, 0.524], ["N", 0.5, 0.5, 0.524], ["N", 0.6667, 0.8333, 0.524], ["N", 0.5, 0.0, 0.524], ["N", 0.6667, 0.3333, 0.524], ["N", 0.8333, 0.6667, 0.524], ["N", 0.8333, 0.1667, 0.524], ["Ga", 0.0, 0.5, 0.4827], ["Ga", 0.1667, 0.8333, 0.4827], ["Ga", 0.0, 0.0, 0.4827], ["Ga", 0.1667, 0.3333, 0.4827], ["Ga", 0.3333, 0.6667, 0.4827], ["Ga", 0.3333, 0.1667, 0.4827], ["Ga", 0.5, 0.5, 0.4827], ["Ga", 0.6667, 0.8333, 0.4827], ["Ga", 0.5, 0.0, 0.4827], ["Ga", 0.6667, 0.3333, 0.4827], ["Ga", 0.8333, 0.6667, 0.4827], ["Ga", 0.8333, 0.1667, 0.4827], ["N", 0.1667, 0.6667, 0.4692], ["N", 0.3333, 1.0, 0.4692], ["N", 0.1667, 0.1667, 0.4692], ["N", 0.3333, 0.5, 0.4692], ["N", 0.5, 0.8333, 0.4692], ["N", 0.5, 0.3333, 0.4692], ["N", 0.6667, 0.6667, 0.4692], ["N", 0.8333, 1.0, 0.4692], ["N", 0.6667, 0.1667, 0.4692], ["N", 0.8333, 0.5, 0.4692], ["N", 0.0, 0.8333, 0.4692], ["N", 1.0, 0.3333, 0.4692], ["Ga", 0.1667, 0.6667, 0.4279], ["Ga", 0.3333, 1.0, 0.4279], ["Ga", 0.1667, 0.1667, 0.4279], ["Ga", 0.3333, 0.5, 0.4279], ["Ga", 0.5, 0.8333, 0.4279], ["Ga", 0.5, 0.3333, 0.4279], ["Ga", 0.6667, 0.6667, 0.4279], ["Ga", 0.8333, 1.0, 0.4279], ["Ga", 0.6667, 0.1667, 0.4279], ["Ga", 0.8333, 0.5, 0.4279], ["Ga", 0.0, 0.8333, 0.4279], ["Ga", 1.0, 0.3333, 0.4279], ["N", 0.0, 0.5, 0.4144], ["N", 0.1667, 0.8333, 0.4144], ["N", 0.0, 0.0, 0.4144], ["N", 0.1667, 0.3333, 0.4144], ["N", 0.3333, 0.6667, 0.4144], ["N", 0.3333, 0.1667, 0.4144], ["N", 0.5, 0.5, 0.4144], ["N", 0.6667, 0.8333, 0.4144], ["N", 0.5, 0.0, 0.4144], ["N", 0.6667, 0.3333, 0.4144], ["N", 0.8333, 0.6667, 0.4144], ["N", 0.8333, 0.1667, 0.4144], ["Ga", 0.0, 0.5, 0.373], ["Ga", 0.1667, 0.8333, 0.373], ["Ga", 0.0, 0.0, 0.373], ["Ga", 0.1667, 0.3333, 0.373], ["Ga", 0.3333, 0.6667, 0.373], ["Ga", 0.3333, 0.1667, 0.373], ["Ga", 0.5, 0.5, 0.373], ["Ga", 0.6667, 0.8333, 0.373], ["Ga", 0.5, 0.0, 0.373], ["Ga", 0.6667, 0.3333, 0.373], ["Ga", 0.8333, 0.6667, 0.373], ["Ga", 0.8333, 0.1667, 0.373], ["N", 0.1667, 0.6667, 0.3595], ["N", 0.3333, 1.0, 0.3595], ["N", 0.1667, 0.1667, 0.3595], ["N", 0.3333, 0.5, 0.3595], ["N", 0.5, 0.8333, 0.3595], ["N", 0.5, 0.3333, 0.3595], ["N", 0.6667, 0.6667, 0.3595], ["N", 0.8333, 1.0, 0.3595], ["N", 0.6667, 0.1667, 0.3595], ["N", 0.8333, 0.5, 0.3595], ["N", 0.0, 0.8333, 0.3595], ["N", 1.0, 0.3333, 0.3595], ["H", 0.3333, 1.0, 0.338], ["H", 0.1667, 0.1667, 0.338], ["H", 0.3333, 0.5, 0.338], ["H", 0.5, 0.8333, 0.338], ["H", 0.6667, 0.6667, 0.338], ["H", 0.6667, 0.1667, 0.338], ["H", 0.8333, 0.5, 0.338], ["H", 0.0, 0.8333, 0.338], ["H", 1.0, 0.3333, 0.338], ["Ga", 0.9941, 0.4954, 0.0052], ["Ga", 0.1564, 0.8253, 0.998], ["Ga", 0.0108, 0.0167, 0.9954], ["Ga", 0.1654, 0.3337, 0.9972], ["Ga", 0.3296, 0.6596, 0.0025], ["Ga", 0.3275, 0.1547, 0.9999], ["Ga", 0.5025, 0.4923, 0.0005], ["Ga", 0.6567, 0.8292, 0.9988], ["Ga", 0.496, 0.0048, 1.0], ["Ga", 0.6658, 0.331, 0.0005], ["Ga", 0.8353, 0.6746, 0.9995], ["Ga", 0.819, 0.1565, 0.9989], ["N", 0.1643, 0.6613, 0.014], ["N", 0.3236, 0.9869, 0.0142], ["N", 0.1707, 0.1738, 0.0137], ["N", 0.3349, 0.4956, 0.013], ["N", 0.4945, 0.8336, 0.0129], ["N", 0.4955, 0.3248, 0.0137], ["N", 0.665, 0.6675, 0.0137], ["N", 0.832, 0.9947, 0.011], ["N", 0.6645, 0.1676, 0.0151], ["N", 0.8325, 0.5024, 0.0148], ["N", 0.0002, 0.8435, 0.012], ["N", 0.9927, 0.3256, 0.0123], ["Ga", 0.1671, 0.6678, 0.0555], ["Ga", 0.332, 0.9981, 0.0547], ["Ga", 0.1672, 0.1674, 0.0543], ["Ga", 0.3333, 0.4979, 0.0546], ["Ga", 0.5002, 0.8346, 0.0547], ["Ga", 0.4989, 0.3316, 0.0547], ["Ga", 0.667, 0.6674, 0.0547], ["Ga", 0.8342, 0.9987, 0.0534], ["Ga", 0.6668, 0.1673, 0.0553], ["Ga", 0.8321, 0.5003, 0.0556], ["Ga", 0.0004, 0.8361, 0.0536], ["Ga", 0.999, 0.3306, 0.0546], ["N", 0.0, 0.5, 0.0683], ["N", 0.1667, 0.8333, 0.0683], ["N", 0.0, 0.0, 0.0683], ["N", 0.1667, 0.3333, 0.0683], ["N", 0.3333, 0.6667, 0.0683], ["N", 0.3333, 0.1667, 0.0683], ["N", 0.5, 0.5, 0.0683], ["N", 0.6667, 0.8333, 0.0683], ["N", 0.5, 0.0, 0.0683], ["N", 0.6667, 0.3333, 0.0683], ["N", 0.8333, 0.6667, 0.0683], ["N", 0.8333, 0.1667, 0.0683], ["Ga", 0.0, 0.5, 0.1097], ["Ga", 0.1667, 0.8333, 0.1097], ["Ga", 0.0, 0.0, 0.1097], ["Ga", 0.1667, 0.3333, 0.1097], ["Ga", 0.3333, 0.6667, 0.1097], ["Ga", 0.3333, 0.1667, 0.1097], ["Ga", 0.5, 0.5, 0.1097], ["Ga", 0.6667, 0.8333, 0.1097], ["Ga", 0.5, 0.0, 0.1097], ["Ga", 0.6667, 0.3333, 0.1097], ["Ga", 0.8333, 0.6667, 0.1097], ["Ga", 0.8333, 0.1667, 0.1097], ["N", 0.1667, 0.6667, 0.1232], ["N", 0.3333, 1.0, 0.1232], ["N", 0.1667, 0.1667, 0.1232], ["N", 0.3333, 0.5, 0.1232], ["N", 0.5, 0.8333, 0.1232], ["N", 0.5, 0.3333, 0.1232], ["N", 0.6667, 0.6667, 0.1232], ["N", 0.8333, 1.0, 0.1232], ["N", 0.6667, 0.1667, 0.1232], ["N", 0.8333, 0.5, 0.1232], ["N", 0.0, 0.8333, 0.1232], ["N", 1.0, 0.3333, 0.1232], ["Ga", 0.1667, 0.6667, 0.1645], ["Ga", 0.3333, 1.0, 0.1645], ["Ga", 0.1667, 0.1667, 0.1645], ["Ga", 0.3333, 0.5, 0.1645], ["Ga", 0.5, 0.8333, 0.1645], ["Ga", 0.5, 0.3333, 0.1645], ["Ga", 0.6667, 0.6667, 0.1645], ["Ga", 0.8333, 1.0, 0.1645], ["Ga", 0.6667, 0.1667, 0.1645], ["Ga", 0.8333, 0.5, 0.1645], ["Ga", 0.0, 0.8333, 0.1645], ["Ga", 1.0, 0.3333, 0.1645], ["N", 0.0, 0.5, 0.178], ["N", 0.1667, 0.8333, 0.178], ["N", 0.0, 0.0, 0.178], ["N", 0.1667, 0.3333, 0.178], ["N", 0.3333, 0.6667, 0.178], ["N", 0.3333, 0.1667, 0.178], ["N", 0.5, 0.5, 0.178], ["N", 0.6667, 0.8333, 0.178], ["N", 0.5, 0.0, 0.178], ["N", 0.6667, 0.3333, 0.178], ["N", 0.8333, 0.6667, 0.178], ["N", 0.8333, 0.1667, 0.178], ["Ga", 0.0, 0.5, 0.2193], ["Ga", 0.1667, 0.8333, 0.2193], ["Ga", 0.0, 0.0, 0.2193], ["Ga", 0.1667, 0.3333, 0.2193], ["Ga", 0.3333, 0.6667, 0.2193], ["Ga", 0.3333, 0.1667, 0.2193], ["Ga", 0.5, 0.5, 0.2193], ["Ga", 0.6667, 0.8333, 0.2193], ["Ga", 0.5, 0.0, 0.2193], ["Ga", 0.6667, 0.3333, 0.2193], ["Ga", 0.8333, 0.6667, 0.2193], ["Ga", 0.8333, 0.1667, 0.2193], ["N", 0.1667, 0.6667, 0.2329], ["N", 0.3333, 1.0, 0.2329], ["N", 0.1667, 0.1667, 0.2329], ["N", 0.3333, 0.5, 0.2329], ["N", 0.5, 0.8333, 0.2329], ["N", 0.5, 0.3333, 0.2329], ["N", 0.6667, 0.6667, 0.2329], ["N", 0.8333, 1.0, 0.2329], ["N", 0.6667, 0.1667, 0.2329], ["N", 0.8333, 0.5, 0.2329], ["N", 0.0, 0.8333, 0.2329], ["N", 1.0, 0.3333, 0.2329], ["H", 0.3333, 1.0, 0.2544], ["H", 0.1667, 0.1667, 0.2544], ["H", 0.3333, 0.5, 0.2544], ["H", 0.5, 0.8333, 0.2544], ["H", 0.6667, 0.6667, 0.2544], ["H", 0.6667, 0.1667, 0.2544], ["H", 0.8333, 0.5, 0.2544], ["H", 0.0, 0.8333, 0.2544], ["H", 1.0, 0.3333, 0.2544], ["B", 0.3561, 0.378, 0.7481], ["N", 0.6379, 0.9641, 0.674], ["B", 0.7447, 0.7264, 0.8384], ["O", 0.1347, 0.6823, 0.6576], ["B", 0.0517, 0.5994, 0.7984], ["B", 0.1923, 0.4953, 0.945], ["N", 0.2277, 0.3781, 0.7412], ["B", 0.9555, 0.0594, 0.8999], ["B", 0.4714, 0.4618, 0.6453], ["B", 0.0438, 0.8597, 0.7309], ["O", 0.7382, 0.1898, 0.719], ["N", 0.1838, 0.9785, 0.7374], ["N", 0.2655, 0.2051, 0.9175], ["N", 0.2645, 0.2132, 0.8122], ["B", 0.8529, 0.4872, 0.6971], ["B", 0.0713, 0.2212, 0.9427], ["B", 0.5007, 0.933, 0.664], ["B", 0.1582, 0.354, 0.8564], ["B", 0.3775, 0.191, 0.9124], ["N", 0.512, 0.3809, 0.7995], ["N", 0.8301, 0.6288, 0.9606], ["B", 0.6924, 0.0561, 0.793], ["B", 0.9618, 0.6343, 0.9547], ["B", 0.3795, 0.3516, 0.8105], ["B", 0.4267, 0.7252, 0.9467], ["B", 0.5711, 0.488, 0.7786], ["B", 0.1161, 0.4184, 0.8136], ["B", 0.0466, 0.4372, 0.7034], ["B", 0.721, 0.5186, 0.7405], ["N", 0.4635, 0.1444, 0.9183], ["B", 0.4269, 0.0945, 0.9482], ["B", 0.4554, 0.7483, 0.8968], ["O", 0.9479, 0.5023, 0.6321], ["N", 0.0446, 0.199, 0.9122], ["N", 0.4742, 0.5113, 0.761], ["B", 0.8574, 0.1785, 0.7139], ["O", 0.5592, 0.5615, 0.6817], ["B", 0.5956, 0.1662, 0.9038], ["O", 0.7618, 0.1009, 0.9625], ["O", 0.0199, 0.9963, 0.885], ["N", 0.9374, 0.5406, 0.777], ["O", 0.8419, 0.6936, 0.631], ["O", 0.2087, 0.9774, 0.818], ["N", 0.7028, 0.3352, 0.635], ["B", 0.2156, 0.1208, 0.7353], ["B", 0.6479, 0.9449, 0.6436], ["N", 0.0928, 0.231, 0.6261], ["B", 0.2178, 0.5384, 0.891], ["B", 0.193, 0.8603, 0.8044], ["N", 0.2006, 0.9355, 0.6645], ["B", 0.7171, 0.9365, 0.6952], ["B", 0.9572, 0.0166, 0.7171], ["B", 0.4081, 0.2201, 0.6559], ["N", 0.7159, 0.3468, 0.804], ["B", 0.2487, 0.5109, 0.7337], ["O", 0.3731, 0.4677, 0.8207], ["B", 0.3067, 0.1085, 0.8103], ["B", 0.2263, 0.2695, 0.6386], ["N", 0.9925, 0.0855, 0.8039], ["N", 0.6463, 0.078, 0.9171], ["O", 0.0892, 0.7409, 0.9634], ["B", 0.9487, 0.8767, 0.8684], ["N", 0.5691, 0.5193, 0.9602], ["B", 0.163, 0.013, 0.6466], ["O", 0.6724, 0.3694, 0.9628], ["N", 0.1143, 0.3083, 0.828], ["B", 0.2219, 0.8101, 0.6659], ["B", 0.6808, 0.9846, 0.9036], ["O", 0.8641, 0.5203, 0.7282], ["O", 0.4092, 0.7753, 0.9228], ["O", 0.5037, 0.1304, 0.7341], ["B", 0.7922, 0.3543, 0.8756], ["O", 0.553, 0.5681, 0.6273], ["N", 0.7885, 0.169, 0.8123], ["O", 0.9549, 0.5157, 0.9426], ["O", 0.4346, 0.1401, 0.6742], ["N", 0.125, 0.5287, 0.803], ["N", 0.6854, 0.7959, 0.6997], ["N", 0.3745, 0.6403, 0.7366], ["N", 0.799, 0.8122, 0.8639], ["B", 0.2116, 0.1284, 0.9466], ["B", 0.883, 0.9556, 0.7857], ["N", 0.8341, 0.6931, 0.8213], ["B", 0.1043, 0.2684, 0.7275], ["B", 0.6462, 0.0805, 0.9477], ["N", 0.1399, 0.3599, 0.9574], ["O", 0.6142, 0.375, 0.738], ["B", 0.0286, 0.3082, 0.6379], ["N", 0.1503, 0.5213, 0.918], ["B", 0.3422, 0.0017, 0.6749], ["B", 0.4333, 0.0094, 0.7879], ["N", 0.1168, 0.446, 0.6497], ["N", 0.3571, 0.2471, 0.741], ["N", 0.7269, 0.4699, 0.6823], ["N", 0.6577, 0.2649, 0.8835], ["B", 0.8404, 0.3564, 0.6358], ["N", 0.5165, 0.0547, 0.9618], ["B", 0.6635, 0.5446, 0.6945], ["O", 0.3056, 0.6184, 0.9611], ["N", 0.2734, 0.1618, 0.6396], ["B", 0.6067, 0.0959, 0.7291], ["N", 0.0678, 0.7502, 0.7434], ["N", 0.8621, 0.828, 0.7774], ["N", 0.3663, 0.8866, 0.6777], ["N", 0.5101, 0.3578, 0.6519], ["N", 0.5501, 0.9874, 0.7838], ["B", 0.6955, 0.5002, 0.9586], ["N", 0.7261, 0.5504, 0.7733], ["N", 0.0807, 0.1073, 0.9578], ["N", 0.9294, 0.8722, 0.7186], ["N", 0.716, 0.617, 0.7209], ["O", 0.7181, 0.8914, 0.63], ["B", 0.0021, 0.4897, 0.9172], ["N", 0.8092, 0.9832, 0.8999], ["O", 0.5745, 0.9576, 0.7345], ["N", 0.9256, 0.4486, 0.8919], ["N", 0.447, 0.1347, 0.8024], ["B", 0.1221, 0.1899, 0.8146], ["O", 0.3607, 0.6209, 0.8853], ["B", 0.5584, 0.8982, 0.7609], ["B", 0.4908, 0.584, 0.8252], ["B", 0.8139, 0.7031, 0.7898], ["O", 0.4296, 0.6753, 0.6857], ["O", 0.221, 0.2964, 0.8733], ["N", 0.5311, 0.9631, 0.6338], ["B", 0.9293, 0.8188, 0.6359], ["B", 0.7818, 0.764, 0.7151], ["N", 0.7873, 0.0114, 0.7822], ["B", 0.5566, 0.6818, 0.6892], ["B", 0.9873, 0.4301, 0.8663], ["B", 0.7955, 0.2947, 0.8221], ["B", 0.9755, 0.7443, 0.8305], ["N", 0.5627, 0.7543, 0.9591], ["N", 0.6094, 0.6896, 0.8293], ["B", 0.1792, 0.2388, 0.8994], ["B", 0.8769, 0.1129, 0.803], ["N", 0.0931, 0.1334, 0.7261], ["N", 0.8464, 0.0449, 0.7081], ["N", 0.1866, 0.5421, 0.7099], ["B", 0.2637, 0.5077, 0.6431], ["B", 0.1993, 0.8761, 0.7549], ["B", 0.9683, 0.6076, 0.7497], ["B", 0.4798, 0.6467, 0.7548], ["N", 0.3094, 0.1008, 0.9612], ["B", 0.6554, 0.391, 0.6563], ["N", 0.9604, 0.4712, 0.6848], ["B", 0.7925, 0.4698, 0.7866], ["B", 0.4934, 0.2509, 0.7374], ["N", 0.8819, 0.2549, 0.6321], ["N", 0.0803, 0.7291, 0.8132], ["N", 0.1309, 0.4588, 0.8673], ["N", 0.5908, 0.8484, 0.8878], ["B", 0.0471, 0.5321, 0.6568], ["B", 0.7292, 0.8641, 0.8812], ["B", 0.5629, 0.2816, 0.8027], ["N", 0.3198, 0.4113, 0.646], ["N", 0.9978, 0.2995, 0.7164], ["B", 0.5761, 0.6414, 0.9561], ["O", 0.3356, 0.6363, 0.6311], ["O", 0.0203, 0.8208, 0.8555], ["N", 0.8675, 0.3707, 0.8475], ["B", 0.3373, 0.6432, 0.7075], ["N", 0.2869, 0.8937, 0.7793], ["N", 0.0289, 0.9529, 0.6331], ["O", 0.5606, 0.7761, 0.7666]]}, "definitions": "The barrier for holes is the channel's valence edge less the insulator's, and that for electrons is the insulator's conduction edge less the channel's. By our own rule, the glass's valence edge passes over one filled level for every 20 anions, which in oxides usually puts it 0.2 to 0.7 eV under the highest, and with nitrogen can put it further. Its conduction edge passes over up to as many empty levels that are spread over fewer than ten atoms.", "run_times": ["r²SCAN and HSE06 on the channel's crystal (4 atoms): 11 s on 16 vCPUs (Intel Xeon).", "melt, quench and vibrations of the glass with PET-MAD, 6 runs (150 atoms): 3,141 to 7,347 s each on 4 vCPUs (AMD EPYC).", "r²SCAN relaxation of the glass in the DFT code, 6 runs (150 atoms): 185 to 853 s each on 16 vCPUs (AMD EPYC, Intel Xeon).", "levels of the glass in the DFT code, once with HSE06 and twice with dielectric-dependent PBE0, 6 runs (150 atoms): 237 to 1,122 s each on 16 vCPUs (AMD EPYC, Intel Xeon).", "melt and quench of the insulator on the channel with PET-MAD, 10 runs (333 atoms): 747 to 1,973 s each on 16 vCPUs (AMD EPYC, Intel Xeon).", "r²SCAN relaxation of the stack in the DFT code, 10 runs (423 atoms): 616 to 1,355 s each on 16 vCPUs (Intel Xeon)."]}